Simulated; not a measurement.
{"formula": "MnFe(PO4)2", "space_group": "P2_1/m", "property": "magnetic ground state among collinear orders", "method": {"name": "r²SCAN+U (U = 1.7 eV on Mn and 2.5 eV on Fe)", "program": "dft", "known_error": "On oxides and halides with a U in our tests, it told rightly whether a magnet has a net moment or is an antiferromagnet in 158 of 184, missed measured ordered moments by 0.3 μB on average, and gave an order to 10 of 11 that really have none. Its competing phases and elements may have used any of our builds. Put on one zero, their energies agreed within 0.13 meV per atom in nine of ten, but about one magnetic run in fifty ended in another state."}, "notes": ["The moments are spins alone, and a site's is that within a sphere whose radius is about 0.4 of its atom's shortest bond.", "A label such as O1 counts that element's sites, in the structure's order.", "In our tests on oxides, the gap in r²SCAN with a U missed measured ones by 0.5 eV on average, and was about as often too wide as too narrow."], "caution": "Some of these results are doubtful; see the notes after them.", "structure": {"cell": {"a": 4.793, "b": 5.856, "c": 9.741, "beta": 90.95}, "sites": [["Mn", "2e", 0.0749, 0.25, 0.2184], ["Fe", "2e", 0.4409, 0.25, 0.7227], ["P", "2e", 0.6085, 0.25, 0.4033], ["P", "2e", 0.8984, 0.25, 0.9079], ["O", "2e", 0.2081, 0.25, 0.8836], ["O", "2e", 0.2912, 0.25, 0.3777], ["O", "2e", 0.6593, 0.25, 0.5573], ["O", "2e", 0.8406, 0.25, 0.0616], ["O", "4f", 0.2552, 0.5473, 0.1651], ["O", "4f", 0.25, 0.5437, 0.6681]], "relaxed_in": "r²SCAN+U (U = 1.7 eV on Mn and 2.5 eV on Fe)", "starting_structure": "a calculated one from the Alexandria database"}, "values": {"magnetic_order": "antiferromagnetic", "kind_of_order_is_decided_in_this_method": true, "net_moment_μB_per_formula_unit": 0.0, "site_moments_μB": {"Mn": [3.28, -3.28], "Fe": [3.99, -3.99], "O1": [0.08, -0.08], "O3": [0.07, -0.07], "O5": [0.05, -0.05], "O6": [0.06, -0.06]}, "list_of_orders": [{"order": "the ground state's order (spins opposed in all of the Fe–Mn pairs at 3.78 Å, all at 5.17 Å and none at 5.19 Å)", "energy_meV_per_magnetic_atom": -37}, {"order": "spins opposed in all of the Fe–Mn pairs at 3.78 Å, none at 5.17 Å and none at 5.19 Å", "energy_meV_per_magnetic_atom": -36}, {"order": "Fe opposed to Mn (spins opposed in all of the Fe–Mn pairs at 3.78 Å, all at 5.17 Å and all at 5.19 Å)", "energy_meV_per_magnetic_atom": -33}, {"order": "spins opposed in all of the Fe–Mn pairs at 3.78 Å, none at 5.17 Å and all at 5.19 Å", "energy_meV_per_magnetic_atom": -32}, {"order": "parallel spins", "energy_meV_per_magnetic_atom": 0}]}, "ground_state": {"method": "r²SCAN+U", "program": "dft", "energy_above_hull_meV_per_atom": 10}, "notes_on_the_results": {"notes": ["By their coarse meshes of k-points, the list's energies can be several meV off.", "Spins are opposed in all of the Fe–Mn pairs at 3.77 Å and in all at 3.88 Å.", "This is the lowest state found from 26 collinear starts. The list's distances and energies, per Mn or Fe atom, are from rougher runs with fewer k-points, on the structure relaxed from parallel spins. With the two compared states relaxed and with the full k-points, this state lies 38 meV per Mn or Fe atom below parallel spins. The list leaves out further states, from −25 up.", "The electrons with a U may settle in several states, and this is the lowest that a search found in this cell."]}}